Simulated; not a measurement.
{"formula": "Li2Tl3NpS6", "space_group": "C2/m", "property": "band gap", "method": {"name": "HSE06, without phonons or spin–orbit coupling", "program": "dft", "known_error": "In our three tests on gaps that end in an empty f level, HSE06 without spin–orbit coupling lay 0 to 1.1 eV above the measured optical gap."}, "notes": ["Spin–orbit coupling, which is left out, may narrow this gap.", "In our tests on 202 insulators with thallium, it took 0.15 eV off the gap in the median, and up to 1.0.", "HSE06 with spin–orbit coupling isn't set up here for magnets.", "Coordinates of k are in the reciprocal axes of the conventional cell.", "The remaining notes are on the crystal's structure and ground state.", "r²SCAN can choose the wrong magnetic order, or give one to a crystal that really has none."], "caution": "Some of these results are doubtful; see the notes after them.", "values": {"band_gap_eV": 1.63, "gap_type": "indirect", "valence_top_at": "zone-boundary point k = (0, 1, 0.5)", "conduction_bottom_at": "zone-boundary point k = (0.5, 0.5, −0.5)", "least_direct_gap_eV": 1.68, "least_direct_gap_at": "zone-boundary point k = (0, 1, 0.5)", "band_gap_with_spin_orbit_eV": null}, "structure": {"cell": {"a": 6.693, "b": 11.623, "c": 7.542, "beta": 106.34}, "sites": [["Li", "4g", 0, 0.1668, 0], ["Tl", "2c", 0, 0, 0.5], ["Tl", "4h", 0, 0.3294, 0.5], ["Np", "2b", 0, 0.5, 0], ["S", "4i", 0.2635, 0, 0.2084], ["S", "8j", 0.2202, 0.347, 0.1915]], "relaxed_in": "r²SCAN", "starting_structure": "a calculated one from the Alexandria database"}, "ground_state": {"method": "r²SCAN", "program": "dft", "energy_above_hull_meV_per_atom": 155, "band_gap_eV": 0.53, "magnetic_order": "ferrimagnetic", "kind_of_order_is_decided_in_this_method": false}, "notes_on_the_results": {"notes": ["HSE06 loses the moments that r²SCAN has, so its result is for a state without any.", "The remaining notes are on the crystal's structure and ground state.", "The magnetic order is undecided, since the lowest states are too close to rank with confidence.", "The gap depends on the order: in r²SCAN and on the same k-points, another state, with no moments, has a gap that is 0.06 eV wider."]}, "run_times": {"this_property": ["HSE06 single point with band energies (12 atoms, 3×3×3 k-mesh, bands at 9 k-points, spin-polarised): 5.2 min on 16 vCPUs (Intel Xeon)."]}}